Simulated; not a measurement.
{"formula": "V6RuIr", "space_group": "Amm2", "property": "Mössbauer parameters", "of": {"nucleus": "99Ru"}, "method": {"name": "r²SCAN", "program": "dft", "known_error": "In our tests its isomer shifts missed 11 measured ones by 0.06 mm/s on average, of a range of 1.9."}, "notes": ["The parameters are for atoms at rest. Velocities are for the γ ray of 89.4 keV. The coupling is eQVzz, for the excited level's tabulated quadrupole moment Q of +231 mb (Stone, IAEA, INDC(NDS)-0833, 2021).", "The isomer shift is against Ru metal, from the density at the nucleus by a straight line that is fitted to the measured shifts of 11 sites. Four of those are complex ions, which we calculated in salts of our own choice. We haven't compared this nucleus's calculated couplings with measured ones.", "Spin–orbit coupling is left out, which can move the gradients at and beside Ir. In our tests it moved some heavy elements' by next to nothing, and Bi's in Bi₂Se₃ by over half."], "structure": {"cell": {"a": 4.202, "b": 5.976, "c": 8.427}, "sites": [["V", "2a", 0, 0, 0], ["V", "2b", 0.5, 0, 0.2467], ["V", "4d", 0, 0.2419, 0.2479], ["V", "4e", 0.5, 0.2458, 0.9993], ["Ru", "2a", 0, 0, 0.499], ["Ir", "2b", 0.5, 0, 0.7503]], "relaxed_in": "r²SCAN", "starting_structure": "a calculated one from the Alexandria database"}, "values": {"sites": {"Ru": {"isomer_shift_mm_per_s": 0.2, "quadrupole_coupling_mm_per_s": -0.33, "Vzz_1e21_V_per_m2": -4.26, "asymmetry": 0.12, "Vzz_axis": "along b"}}}, "ground_state": {"method": "r²SCAN", "program": "dft", "energy_above_hull_meV_per_atom": 40, "magnetic_order": "none"}, "notes_on_the_results": {"notes": ["By Löwdin's projections, Ru's d orbitals hold 7.34 electrons, and dxy + dx²−y² − (dxz + dyz)/2 − dz² is −0.02, with z along the axis of Vzz. These counts move charge from anions to cations, so they compare only between sites with like neighbours, and to about 0.03 electron. A positive imbalance makes Vzz more positive, but uneven p orbitals, which aren't counted, often outweigh it."]}, "run_times": {"this_property": ["r²SCAN single point with electric field gradients, 2 runs (8 atoms): 25 s (1,728 k-points) and 56 s (3,920 k-points) on 16 vCPUs (AMD EPYC).", "r²SCAN single point (8 atoms, 900 k-points): 53 s on 4 vCPUs (AMD EPYC).", "Together these used 25 vCPU-minutes."]}}